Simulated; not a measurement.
{"material": "amorphous Si₀.₈Sm₀.₂O₁.₉ on 4H-SiC", "family": "amorphous insulators on GaN and silicon carbide", "design": {"channel": "4H-SiC", "host": "Si", "guest": "Sm", "share": 0.2, "nitrogen": 0}, "what": "one periodic stack of amorphous Si₀.₈Sm₀.₂O₁.₉ and 4H-SiC(0001), with two interfaces", "formula": "Sm8C120H24O88Si152", "method": "Quenched from the melt with the learned potential PET-MAD, and partly relaxed in r²SCAN (our DFT code) with the channel's inner planes held. The barriers use this stack's line-up, HSE06 edges for the channel, and dielectric-dependent PBE0 edges for the vibrating glass. The channel is two mirrored halves, whose backs are capped with hydrogen and face each other across a gap.", "check_against_measurements": {"summary": "Barriers for holes were compared with 18 photoemission values from three groups, mostly of simple oxides on GaN. A change of insulator within one group's values was 0.63 eV off, against 1.03 eV for predicting no change, but among the metal oxides alone it was hardly better than predicting no change. Barriers for electrons failed the same check (1.6 eV off, no better than no change), and oxynitrides, the interface's own dipole and the other properties are unchecked.", "properties": {"barrier for holes": {"bar": "missed, with an error in a change of 0.63 eV, where 0.5 was allowed and predicting no change gives 1.03", "least_change_taken_as_resolved": "0.65 eV"}}, "failed": {"barrier for electrons": "an error in a change of 1.63 eV, against a bar of 0.50 and 1.60 for predicting no change"}}, "known_limit": "Against 12 measured cases on GaN and SiC, ten of this method's conduction edges were within about 0.8 eV, as often high as low. MgO's was about 3 eV too low, and that of an oxide of Al and Ti 1.5 eV too high. So a change in the barrier for electrons between insulators was no better than predicting none. Where our DFT code holds a lanthanide's 4f shell in the core, it uses pslibrary's PAW files with an added f projector. That projector was set by agreement with VASP, so a repeat in VASP isn't wholly independent.", "caveats": ["The learned potential treated Sm as Y. DFT has Sm with its 4f shell in the core, so the edges leave out any 4f levels.", "By our own rule, a cell is partly crystallised if its cations' strongest Bragg peak is over half a perfect crystal's. Glassy ones have 0.15 to 0.4 of it, and some lie between.", "The hybrid's gaps of these glasses can miss those of real films by about 2 eV either way. Silica's is 9.9 eV against a measured 8.9 (Afanas'ev and Stesmans, 2000), and MgO's barriers on GaN are 2.3 eV for holes and 0.1 for electrons, against a measured 1.2 and 2.8 (Supardan and colleagues, 2019)."], "against_photoemission": "This very pair wasn't compared. In the check's SiO₂ on 4H-SiC, the insulator's conduction edge over the channel's valence edge is 0.13 eV above one group's measured value, and the barrier for holes is 0.88 eV above one group's measured value. This design may miss by another amount.", "quench_ps": 13.8, "partly_crystallised": false, "strongest_bragg_peak_of_the_cations": 0.23, "barriers_ev": {"electrons": 1.84, "holes": 3.222}, "r2scan_gap_at_one_k_point_ev": 2.779, "largest_force_left_ev_angstrom": 0.095, "structure_from_learned_potential": {"lattice_angstrom": [[9.228, 5.328, 0.0], [-9.228, 5.328, 0.0], [0.0, 0.0, 46.786]], "sites_fractional": [["Si", 0.9976, 0.5055, 0.586], ["Si", 0.1628, 0.8371, 0.5849], ["Si", 0.9996, 0.0049, 0.5874], ["Si", 0.1639, 0.3369, 0.5883], ["Si", 0.3296, 0.6723, 0.5818], ["Si", 0.3286, 0.1691, 0.5882], ["Si", 0.4964, 0.4983, 0.5864], ["Si", 0.6575, 0.8346, 0.5858], ["Si", 0.5009, 0.0097, 0.5838], ["Si", 0.6647, 0.336, 0.5847], ["Si", 0.8387, 0.6723, 0.5855], ["Si", 0.8289, 0.1709, 0.586], ["C", 0.1611, 0.669, 0.571], ["C", 0.3305, 0.0033, 0.5728], ["C", 0.164, 0.171, 0.5734], ["C", 0.3316, 0.5022, 0.5728], ["C", 0.4992, 0.8397, 0.5708], ["C", 0.4968, 0.3339, 0.5727], ["C", 0.6658, 0.6694, 0.5742], ["C", 0.8289, 0.0014, 0.5741], ["C", 0.6674, 0.1723, 0.5703], ["C", 0.8318, 0.5035, 0.5722], ["C", 0.9988, 0.8396, 0.5715], ["C", 0.9978, 0.3373, 0.5738], ["Si", 0.165, 0.6667, 0.5312], ["Si", 0.3325, 0.0009, 0.5322], ["Si", 0.1662, 0.1674, 0.5328], ["Si", 0.3327, 0.4991, 0.5322], ["Si", 0.5007, 0.8349, 0.531], ["Si", 0.4988, 0.3329, 0.5323], ["Si", 0.6666, 0.6671, 0.5325], ["Si", 0.8326, 0.0001, 0.5326], ["Si", 0.6671, 0.1677, 0.5311], ["Si", 0.8333, 0.5004, 0.5318], ["Si", 0.0, 0.8349, 0.5318], ["Si", 0.9997, 0.334, 0.5326], ["C", 0.1667, 0.5, 0.5186], ["C", 0.3333, 0.8333, 0.5186], ["C", 0.1667, 1.0, 0.5186], ["C", 0.3333, 0.3333, 0.5186], ["C", 0.5, 0.6667, 0.5186], ["C", 0.5, 0.1667, 0.5186], ["C", 0.6667, 0.5, 0.5186], ["C", 0.8333, 0.8333, 0.5186], ["C", 0.6667, 1.0, 0.5186], ["C", 0.8333, 0.3333, 0.5186], ["C", 0.0, 0.6667, 0.5186], ["C", 0.0, 0.1667, 0.5186], ["Si", 0.1667, 0.5, 0.4781], ["Si", 0.3333, 0.8333, 0.4781], ["Si", 0.1667, 1.0, 0.4781], ["Si", 0.3333, 0.3333, 0.4781], ["Si", 0.5, 0.6667, 0.4781], ["Si", 0.5, 0.1667, 0.4781], ["Si", 0.6667, 0.5, 0.4781], ["Si", 0.8333, 0.8333, 0.4781], ["Si", 0.6667, 1.0, 0.4781], ["Si", 0.8333, 0.3333, 0.4781], ["Si", 0.0, 0.6667, 0.4781], ["Si", 0.0, 0.1667, 0.4781], ["C", 0.1667, 0.6667, 0.4646], ["C", 0.3333, 0.0, 0.4646], ["C", 0.1667, 0.1667, 0.4646], ["C", 0.3333, 0.5, 0.4646], ["C", 0.5, 0.8333, 0.4646], ["C", 0.5, 0.3333, 0.4646], ["C", 0.6667, 0.6667, 0.4646], ["C", 0.8333, 0.0, 0.4646], ["C", 0.6667, 0.1667, 0.4646], ["C", 0.8333, 0.5, 0.4646], ["C", 0.0, 0.8333, 0.4646], ["C", 0.0, 0.3333, 0.4646], ["Si", 0.1667, 0.6667, 0.4243], ["Si", 0.3333, 0.0, 0.4243], ["Si", 0.1667, 0.1667, 0.4243], ["Si", 0.3333, 0.5, 0.4243], ["Si", 0.5, 0.8333, 0.4243], ["Si", 0.5, 0.3333, 0.4243], ["Si", 0.6667, 0.6667, 0.4243], ["Si", 0.8333, 0.0, 0.4243], ["Si", 0.6667, 0.1667, 0.4243], ["Si", 0.8333, 0.5, 0.4243], ["Si", 0.0, 0.8333, 0.4243], ["Si", 0.0, 0.3333, 0.4243], ["C", 1.0, 0.5, 0.4109], ["C", 0.1667, 0.8333, 0.4109], ["C", 0.0, 0.0, 0.4109], ["C", 0.1667, 0.3333, 0.4109], ["C", 0.3333, 0.6667, 0.4109], ["C", 0.3333, 0.1667, 0.4109], ["C", 0.5, 0.5, 0.4109], ["C", 0.6667, 0.8333, 0.4109], ["C", 0.5, 1.0, 0.4109], ["C", 0.6667, 0.3333, 0.4109], ["C", 0.8333, 0.6667, 0.4109], ["C", 0.8333, 0.1667, 0.4109], ["Si", 1.0, 0.5, 0.3705], ["Si", 0.1667, 0.8333, 0.3705], ["Si", 0.0, 0.0, 0.3705], ["Si", 0.1667, 0.3333, 0.3705], ["Si", 0.3333, 0.6667, 0.3705], ["Si", 0.3333, 0.1667, 0.3705], ["Si", 0.5, 0.5, 0.3705], ["Si", 0.6667, 0.8333, 0.3705], ["Si", 0.5, 1.0, 0.3705], ["Si", 0.6667, 0.3333, 0.3705], ["Si", 0.8333, 0.6667, 0.3705], ["Si", 0.8333, 0.1667, 0.3705], ["C", 0.1667, 0.6667, 0.357], ["C", 0.3333, 0.0, 0.357], ["C", 0.1667, 0.1667, 0.357], ["C", 0.3333, 0.5, 0.357], ["C", 0.5, 0.8333, 0.357], ["C", 0.5, 0.3333, 0.357], ["C", 0.6667, 0.6667, 0.357], ["C", 0.8333, 0.0, 0.357], ["C", 0.6667, 0.1667, 0.357], ["C", 0.8333, 0.5, 0.357], ["C", 0.0, 0.8333, 0.357], ["C", 0.0, 0.3333, 0.357], ["H", 0.1667, 0.6667, 0.3341], ["H", 0.3333, 0.0, 0.3341], ["H", 0.1667, 0.1667, 0.3341], ["H", 0.3333, 0.5, 0.3341], ["H", 0.5, 0.8333, 0.3341], ["H", 0.5, 0.3333, 0.3341], ["H", 0.6667, 0.6667, 0.3341], ["H", 0.8333, 0.0, 0.3341], ["H", 0.6667, 0.1667, 0.3341], ["H", 0.8333, 0.5, 0.3341], ["H", 0.0, 0.8333, 0.3341], ["H", 0.0, 0.3333, 0.3341], ["Si", 0.9999, 0.5002, 0.9989], ["Si", 0.1649, 0.8333, 0.001], ["Si", 0.0023, 0.0019, 0.0018], ["Si", 0.1688, 0.3333, 0.0001], ["Si", 0.3299, 0.6684, 0.998], ["Si", 0.3297, 0.1643, 0.0002], ["Si", 0.498, 0.504, 0.001], ["Si", 0.6745, 0.8427, 0.9987], ["Si", 0.4997, 0.9993, 0.9983], ["Si", 0.6659, 0.3381, 0.9989], ["Si", 0.8332, 0.6675, 0.0018], ["Si", 0.8388, 0.1664, 0.9992], ["C", 0.1652, 0.6674, 0.013], ["C", 0.3341, 0.9995, 0.0133], ["C", 0.1677, 0.167, 0.0147], ["C", 0.3334, 0.5044, 0.0131], ["C", 0.5014, 0.8339, 0.0118], ["C", 0.4976, 0.3337, 0.0127], ["C", 0.6674, 0.671, 0.0134], ["C", 0.8367, 0.0025, 0.0144], ["C", 0.6679, 0.1693, 0.011], ["C", 0.8331, 0.5001, 0.0135], ["C", 0.999, 0.8328, 0.0144], ["C", 0.0007, 0.335, 0.0132], ["Si", 0.1665, 0.6666, 0.0536], ["Si", 0.3337, 0.9997, 0.0537], ["Si", 0.1669, 0.1669, 0.0543], ["Si", 0.3334, 0.5013, 0.0536], ["Si", 0.5001, 0.8332, 0.0529], ["Si", 0.4993, 0.333, 0.0536], ["Si", 0.6667, 0.668, 0.0538], ["Si", 0.8339, 0.0005, 0.0542], ["Si", 0.667, 0.1674, 0.0528], ["Si", 0.8333, 0.4995, 0.0538], ["Si", 0.9997, 0.833, 0.0544], ["Si", 0.9999, 0.3335, 0.0534], ["C", 0.1667, 0.5, 0.0672], ["C", 0.3333, 0.8333, 0.0672], ["C", 0.1667, 1.0, 0.0672], ["C", 0.3333, 0.3333, 0.0672], ["C", 0.5, 0.6667, 0.0672], ["C", 0.5, 0.1667, 0.0672], ["C", 0.6667, 0.5, 0.0672], ["C", 0.8333, 0.8333, 0.0672], ["C", 0.6667, 1.0, 0.0672], ["C", 0.8333, 0.3333, 0.0672], ["C", 0.0, 0.6667, 0.0672], ["C", 0.0, 0.1667, 0.0672], ["Si", 0.1667, 0.5, 0.1076], ["Si", 0.3333, 0.8333, 0.1076], ["Si", 0.1667, 1.0, 0.1076], ["Si", 0.3333, 0.3333, 0.1076], ["Si", 0.5, 0.6667, 0.1076], ["Si", 0.5, 0.1667, 0.1076], ["Si", 0.6667, 0.5, 0.1076], ["Si", 0.8333, 0.8333, 0.1076], ["Si", 0.6667, 1.0, 0.1076], ["Si", 0.8333, 0.3333, 0.1076], ["Si", 0.0, 0.6667, 0.1076], ["Si", 0.0, 0.1667, 0.1076], ["C", 0.1667, 0.6667, 0.1211], ["C", 0.3333, 0.0, 0.1211], ["C", 0.1667, 0.1667, 0.1211], ["C", 0.3333, 0.5, 0.1211], ["C", 0.5, 0.8333, 0.1211], ["C", 0.5, 0.3333, 0.1211], ["C", 0.6667, 0.6667, 0.1211], ["C", 0.8333, 0.0, 0.1211], ["C", 0.6667, 0.1667, 0.1211], ["C", 0.8333, 0.5, 0.1211], ["C", 0.0, 0.8333, 0.1211], ["C", 0.0, 0.3333, 0.1211], ["Si", 0.1667, 0.6667, 0.1615], ["Si", 0.3333, 0.0, 0.1615], ["Si", 0.1667, 0.1667, 0.1615], ["Si", 0.3333, 0.5, 0.1615], ["Si", 0.5, 0.8333, 0.1615], ["Si", 0.5, 0.3333, 0.1615], ["Si", 0.6667, 0.6667, 0.1615], ["Si", 0.8333, 0.0, 0.1615], ["Si", 0.6667, 0.1667, 0.1615], ["Si", 0.8333, 0.5, 0.1615], ["Si", 0.0, 0.8333, 0.1615], ["Si", 0.0, 0.3333, 0.1615], ["C", 1.0, 0.5, 0.1748], ["C", 0.1667, 0.8333, 0.1748], ["C", 0.0, 0.0, 0.1748], ["C", 0.1667, 0.3333, 0.1748], ["C", 0.3333, 0.6667, 0.1748], ["C", 0.3333, 0.1667, 0.1748], ["C", 0.5, 0.5, 0.1748], ["C", 0.6667, 0.8333, 0.1748], ["C", 0.5, 1.0, 0.1748], ["C", 0.6667, 0.3333, 0.1748], ["C", 0.8333, 0.6667, 0.1748], ["C", 0.8333, 0.1667, 0.1748], ["Si", 1.0, 0.5, 0.2153], ["Si", 0.1667, 0.8333, 0.2153], ["Si", 0.0, 0.0, 0.2153], ["Si", 0.1667, 0.3333, 0.2153], ["Si", 0.3333, 0.6667, 0.2153], ["Si", 0.3333, 0.1667, 0.2153], ["Si", 0.5, 0.5, 0.2153], ["Si", 0.6667, 0.8333, 0.2153], ["Si", 0.5, 1.0, 0.2153], ["Si", 0.6667, 0.3333, 0.2153], ["Si", 0.8333, 0.6667, 0.2153], ["Si", 0.8333, 0.1667, 0.2153], ["C", 0.1667, 0.6667, 0.2287], ["C", 0.3333, 0.0, 0.2287], ["C", 0.1667, 0.1667, 0.2287], ["C", 0.3333, 0.5, 0.2287], ["C", 0.5, 0.8333, 0.2287], ["C", 0.5, 0.3333, 0.2287], ["C", 0.6667, 0.6667, 0.2287], ["C", 0.8333, 0.0, 0.2287], ["C", 0.6667, 0.1667, 0.2287], ["C", 0.8333, 0.5, 0.2287], ["C", 0.0, 0.8333, 0.2287], ["C", 0.0, 0.3333, 0.2287], ["H", 0.1667, 0.6667, 0.2516], ["H", 0.3333, 0.0, 0.2516], ["H", 0.1667, 0.1667, 0.2516], ["H", 0.3333, 0.5, 0.2516], ["H", 0.5, 0.8333, 0.2516], ["H", 0.5, 0.3333, 0.2516], ["H", 0.6667, 0.6667, 0.2516], ["H", 0.8333, 0.0, 0.2516], ["H", 0.6667, 0.1667, 0.2516], ["H", 0.8333, 0.5, 0.2516], ["H", 0.0, 0.8333, 0.2516], ["H", 0.0, 0.3333, 0.2516], ["O", 0.9134, 0.3999, 0.6804], ["Si", 0.2191, 0.7579, 0.7308], ["O", 0.1633, 0.5642, 0.8299], ["O", 0.4445, 0.0441, 0.9114], ["O", 0.8211, 0.1513, 0.7067], ["O", 0.1405, 0.9736, 0.9188], ["O", 0.6725, 0.0461, 0.789], ["Si", 0.0311, 0.5917, 0.8346], ["Sm", 0.9747, 0.6402, 0.9292], ["O", 0.4574, 0.8057, 0.92], ["Si", 0.3687, 0.2316, 0.8513], ["O", 0.5184, 0.515, 0.9657], ["Si", 0.7957, 0.0013, 0.9389], ["O", 0.087, 0.2545, 0.6863], ["Sm", 0.2138, 0.1357, 0.6629], ["O", 0.6772, 0.2519, 0.8208], ["Sm", 0.9858, 0.9966, 0.8871], ["O", 0.8538, 0.1519, 0.9649], ["Si", 0.1957, 0.4677, 0.7501], ["Si", 0.7015, 0.3554, 0.7503], ["Si", 0.605, 0.1509, 0.8486], ["O", 0.7925, 0.5301, 0.7478], ["O", 0.0021, 0.5287, 0.6218], ["Si", 0.7363, 0.7044, 0.8999], ["O", 0.941, 0.6932, 0.6682], ["Si", 0.9961, 0.2217, 0.8402], ["O", 0.3341, 0.7009, 0.6157], ["O", 0.2743, 0.9727, 0.6751], ["O", 0.0082, 0.9385, 0.6849], ["O", 0.9181, 0.2531, 0.8131], ["O", 0.2359, 0.5143, 0.9162], ["O", 0.6616, 0.3703, 0.9637], ["Si", 0.7691, 0.2161, 0.7975], ["O", 0.6824, 0.556, 0.9197], ["O", 0.3115, 0.2163, 0.7128], ["O", 0.0879, 0.77, 0.8413], ["Si", 0.462, 0.7596, 0.6388], ["O", 0.1667, 0.3181, 0.8315], ["Si", 0.2472, 0.4804, 0.8184], ["O", 0.8172, 0.6512, 0.9658], ["O", 0.321, 0.1678, 0.6223], ["O", 0.1787, 0.6129, 0.7477], ["O", 0.4567, 0.8743, 0.6596], ["O", 0.4044, 0.5657, 0.8336], ["O", 0.768, 0.8555, 0.9145], ["O", 0.6533, 0.6399, 0.6651], ["O", 0.9519, 0.1083, 0.9214], ["O", 0.6242, 0.82, 0.6227], ["Sm", 0.2696, 0.9381, 0.8857], ["Si", 0.6587, 0.5153, 0.9532], ["Si", 0.7104, 0.7172, 0.8005], ["O", 0.1532, 0.8733, 0.7894], ["O", 0.5597, 0.4962, 0.7218], ["O", 0.4463, 0.1295, 0.8552], ["Sm", 0.1104, 0.4414, 0.6593], ["O", 0.1585, 0.3455, 0.6228], ["Si", 0.5196, 0.9746, 0.9299], ["O", 0.4002, 0.3911, 0.6755], ["O", 0.6686, 0.3215, 0.6196], ["O", 0.6803, 0.2894, 0.7184], ["O", 0.7978, 0.3095, 0.7693], ["O", 0.4204, 0.0801, 0.794], ["O", 0.7087, 0.2321, 0.8752], ["O", 0.1929, 0.7338, 0.9141], ["O", 0.807, 0.1736, 0.6212], ["Si", 0.571, 0.9156, 0.8105], ["O", 0.316, 0.9033, 0.7501], ["O", 0.7046, 0.8732, 0.9644], ["Si", 0.2983, 0.6725, 0.9282], ["O", 0.1431, 0.8247, 0.6196], ["O", 0.5759, 0.9874, 0.8418], ["O", 0.901, 0.7453, 0.8913], ["O", 0.992, 0.0004, 0.6222], ["Si", 0.4102, 0.2253, 0.7869], ["O", 0.9108, 0.4938, 0.8572], ["Sm", 0.0412, 0.3382, 0.9349], ["O", 0.4937, 0.4876, 0.6212], ["Sm", 0.1615, 0.0391, 0.7389], ["O", 0.8882, 0.8095, 0.8046], ["O", 0.8685, 0.6796, 0.6203], ["O", 0.9366, 0.0567, 0.8468], ["Sm", 0.8327, 0.8312, 0.6502], ["O", 0.4642, 0.3919, 0.8654], ["O", 0.2659, 0.1882, 0.7708], ["Si", 0.3024, 0.841, 0.6734], ["O", 0.1772, 0.3298, 0.9665], ["O", 0.6887, 0.0484, 0.9232], ["O", 0.0819, 0.7829, 0.7216], ["O", 0.4003, 0.8328, 0.7992], ["O", 0.1502, 0.8454, 0.9655], ["O", 0.0176, 0.9942, 0.9668], ["Si", 0.8742, 0.3607, 0.8789], ["O", 0.0442, 0.3362, 0.7391], ["Si", 0.3936, 0.3903, 0.7117], ["Si", 0.324, 0.9163, 0.7847], ["O", 0.6375, 0.8107, 0.8107], ["O", 0.4007, 0.61, 0.6573], ["O", 0.9082, 0.4256, 0.9104], ["O", 0.9981, 0.5022, 0.9641], ["O", 0.5247, 0.0368, 0.6183], ["O", 0.647, 0.5797, 0.8223], ["O", 0.3152, 0.7737, 0.7039], ["O", 0.8171, 0.7334, 0.7156], ["Si", 0.9874, 0.2003, 0.7159], ["O", 0.2456, 0.4736, 0.7835], ["O", 0.9793, 0.2978, 0.8697], ["O", 0.9587, 0.6003, 0.8042], ["O", 0.1647, 0.6886, 0.6598], ["O", 0.2187, 0.1159, 0.8664], ["O", 0.6555, 0.1789, 0.6674], ["Si", 0.7063, 0.6117, 0.7381], ["O", 0.5529, 0.3194, 0.7671], ["O", 0.3135, 0.4699, 0.7272], ["O", 0.3051, 0.1358, 0.9652], ["O", 0.398, 0.2828, 0.818], ["O", 0.9903, 0.073, 0.7332], ["O", 0.623, 0.6653, 0.8737], ["Si", 0.0148, 0.7725, 0.8093], ["Si", 0.0276, 0.6818, 0.6386], ["Si", 0.5326, 0.5477, 0.8488], ["O", 0.3097, 0.6708, 0.9637], ["Si", 0.7726, 0.2623, 0.6934], ["O", 0.6757, 0.68, 0.7667], ["Si", 0.4972, 0.5288, 0.6546], ["Si", 0.6623, 0.1774, 0.6334], ["O", 0.4926, 0.9926, 0.9638], ["Si", 0.966, 0.7814, 0.6982], ["Si", 0.1599, 0.9971, 0.9525]]}, "structure_after_r2scan": {"lattice_angstrom": [[9.228, 5.328, 0.0], [-9.228, 5.328, 0.0], [0.0, 0.0, 46.786]], "sites_fractional": [["Si", 0.9994, 0.5022, 0.5855], ["Si", 0.1641, 0.8349, 0.5852], ["Si", 0.0029, 0.0035, 0.5872], ["Si", 0.1667, 0.3347, 0.5877], ["Si", 0.3314, 0.6714, 0.582], ["Si", 0.3327, 0.1674, 0.5872], ["Si", 0.4989, 0.4973, 0.5859], ["Si", 0.6596, 0.8328, 0.5854], ["Si", 0.5026, 0.0064, 0.5838], ["Si", 0.6662, 0.3335, 0.5849], ["Si", 0.8402, 0.6701, 0.5853], ["Si", 0.8318, 0.1689, 0.5855], ["C", 0.1629, 0.6674, 0.5711], ["C", 0.3323, 0.0004, 0.5728], ["C", 0.1669, 0.1694, 0.5731], ["C", 0.3338, 0.502, 0.5728], ["C", 0.5008, 0.8377, 0.5707], ["C", 0.4997, 0.3333, 0.5724], ["C", 0.6679, 0.6682, 0.5741], ["C", 0.8314, 0.9998, 0.5741], ["C", 0.6686, 0.17, 0.5704], ["C", 0.8329, 0.5008, 0.5723], ["C", 0.0007, 0.8379, 0.5716], ["C", 0.0001, 0.3352, 0.5734], ["Si", 0.1652, 0.6666, 0.5313], ["Si", 0.3327, 1.0, 0.5321], ["Si", 0.1667, 0.167, 0.5327], ["Si", 0.333, 0.4992, 0.5321], ["Si", 0.5009, 0.8347, 0.531], ["Si", 0.4996, 0.3328, 0.5321], ["Si", 0.6672, 0.667, 0.5324], ["Si", 0.8329, 0.9997, 0.5325], ["Si", 0.6672, 0.1674, 0.5311], ["Si", 0.8333, 0.4999, 0.5319], ["Si", 0.0004, 0.8347, 0.5318], ["Si", 0.0, 0.3337, 0.5324], ["C", 0.1667, 0.5, 0.5186], ["C", 0.3333, 0.8333, 0.5186], ["C", 0.1667, 1.0, 0.5186], ["C", 0.3333, 0.3333, 0.5186], ["C", 0.5, 0.6667, 0.5186], ["C", 0.5, 0.1667, 0.5186], ["C", 0.6667, 0.5, 0.5186], ["C", 0.8333, 0.8333, 0.5186], ["C", 0.6667, 1.0, 0.5186], ["C", 0.8333, 0.3333, 0.5186], ["C", 0.0, 0.6667, 0.5186], ["C", 0.0, 0.1667, 0.5186], ["Si", 0.1667, 0.5, 0.4781], ["Si", 0.3333, 0.8333, 0.4781], ["Si", 0.1667, 1.0, 0.4781], ["Si", 0.3333, 0.3333, 0.4781], ["Si", 0.5, 0.6667, 0.4781], ["Si", 0.5, 0.1667, 0.4781], ["Si", 0.6667, 0.5, 0.4781], ["Si", 0.8333, 0.8333, 0.4781], ["Si", 0.6667, 1.0, 0.4781], ["Si", 0.8333, 0.3333, 0.4781], ["Si", 0.0, 0.6667, 0.4781], ["Si", 0.0, 0.1667, 0.4781], ["C", 0.1667, 0.6667, 0.4646], ["C", 0.3333, 0.0, 0.4646], ["C", 0.1667, 0.1667, 0.4646], ["C", 0.3333, 0.5, 0.4646], ["C", 0.5, 0.8333, 0.4646], ["C", 0.5, 0.3333, 0.4646], ["C", 0.6667, 0.6667, 0.4646], ["C", 0.8333, 0.0, 0.4646], ["C", 0.6667, 0.1667, 0.4646], ["C", 0.8333, 0.5, 0.4646], ["C", 0.0, 0.8333, 0.4646], ["C", 0.0, 0.3333, 0.4646], ["Si", 0.1667, 0.6667, 0.4243], ["Si", 0.3333, 0.0, 0.4243], ["Si", 0.1667, 0.1667, 0.4243], ["Si", 0.3333, 0.5, 0.4243], ["Si", 0.5, 0.8333, 0.4243], ["Si", 0.5, 0.3333, 0.4243], ["Si", 0.6667, 0.6667, 0.4243], ["Si", 0.8333, 0.0, 0.4243], ["Si", 0.6667, 0.1667, 0.4243], ["Si", 0.8333, 0.5, 0.4243], ["Si", 0.0, 0.8333, 0.4243], ["Si", 0.0, 0.3333, 0.4243], ["C", 1.0, 0.5, 0.4109], ["C", 0.1667, 0.8333, 0.4109], ["C", 0.0, 0.0, 0.4109], ["C", 0.1667, 0.3333, 0.4109], ["C", 0.3333, 0.6667, 0.4109], ["C", 0.3333, 0.1667, 0.4109], ["C", 0.5, 0.5, 0.4109], ["C", 0.6667, 0.8333, 0.4109], ["C", 0.5, 1.0, 0.4109], ["C", 0.6667, 0.3333, 0.4109], ["C", 0.8333, 0.6667, 0.4109], ["C", 0.8333, 0.1667, 0.4109], ["Si", 1.0, 0.5, 0.3705], ["Si", 0.1667, 0.8333, 0.3705], ["Si", 0.0, 0.0, 0.3705], ["Si", 0.1667, 0.3333, 0.3705], ["Si", 0.3333, 0.6667, 0.3705], ["Si", 0.3333, 0.1667, 0.3705], ["Si", 0.5, 0.5, 0.3705], ["Si", 0.6667, 0.8333, 0.3705], ["Si", 0.5, 1.0, 0.3705], ["Si", 0.6667, 0.3333, 0.3705], ["Si", 0.8333, 0.6667, 0.3705], ["Si", 0.8333, 0.1667, 0.3705], ["C", 0.1667, 0.6667, 0.357], ["C", 0.3333, 0.0, 0.357], ["C", 0.1667, 0.1667, 0.357], ["C", 0.3333, 0.5, 0.357], ["C", 0.5, 0.8333, 0.357], ["C", 0.5, 0.3333, 0.357], ["C", 0.6667, 0.6667, 0.357], ["C", 0.8333, 0.0, 0.357], ["C", 0.6667, 0.1667, 0.357], ["C", 0.8333, 0.5, 0.357], ["C", 0.0, 0.8333, 0.357], ["C", 0.0, 0.3333, 0.357], ["H", 0.1667, 0.6667, 0.3341], ["H", 0.3333, 0.0, 0.3341], ["H", 0.1667, 0.1667, 0.3341], ["H", 0.3333, 0.5, 0.3341], ["H", 0.5, 0.8333, 0.3341], ["H", 0.5, 0.3333, 0.3341], ["H", 0.6667, 0.6667, 0.3341], ["H", 0.8333, 0.0, 0.3341], ["H", 0.6667, 0.1667, 0.3341], ["H", 0.8333, 0.5, 0.3341], ["H", 0.0, 0.8333, 0.3341], ["H", 0.0, 0.3333, 0.3341], ["Si", 0.999, 0.4946, 0.9992], ["Si", 0.1641, 0.8288, 0.0014], ["Si", 0.0017, 0.9976, 0.002], ["Si", 0.1692, 0.3296, 0.0008], ["Si", 0.3303, 0.6644, 0.9986], ["Si", 0.3284, 0.16, 0.0002], ["Si", 0.4966, 0.4997, 0.0014], ["Si", 0.673, 0.8375, 0.9993], ["Si", 0.4991, 0.9957, 0.9988], ["Si", 0.665, 0.3338, 0.9994], ["Si", 0.8314, 0.6634, 0.002], ["Si", 0.8377, 0.1616, 0.9993], ["C", 0.1648, 0.6633, 0.013], ["C", 0.3337, 0.9962, 0.0135], ["C", 0.1669, 0.1632, 0.0149], ["C", 0.333, 0.5011, 0.0136], ["C", 0.5008, 0.8307, 0.012], ["C", 0.4962, 0.3296, 0.0129], ["C", 0.6661, 0.6671, 0.0137], ["C", 0.8358, 0.9983, 0.0145], ["C", 0.6676, 0.1658, 0.011], ["C", 0.8328, 0.4968, 0.0135], ["C", 0.9978, 0.8288, 0.0145], ["C", 0.0001, 0.3305, 0.0132], ["Si", 0.1663, 0.6658, 0.0536], ["Si", 0.3336, 0.9992, 0.0537], ["Si", 0.1667, 0.1661, 0.0543], ["Si", 0.3334, 0.5008, 0.0538], ["Si", 0.5, 0.8325, 0.0531], ["Si", 0.4987, 0.332, 0.0536], ["Si", 0.6664, 0.6674, 0.0539], ["Si", 0.8339, 0.9999, 0.0542], ["Si", 0.6671, 0.1669, 0.0529], ["Si", 0.8334, 0.499, 0.0538], ["Si", 0.9992, 0.8322, 0.0544], ["Si", 0.9997, 0.3327, 0.0535], ["C", 0.1667, 0.5, 0.0672], ["C", 0.3333, 0.8333, 0.0672], ["C", 0.1667, 1.0, 0.0672], ["C", 0.3333, 0.3333, 0.0672], ["C", 0.5, 0.6667, 0.0672], ["C", 0.5, 0.1667, 0.0672], ["C", 0.6667, 0.5, 0.0672], ["C", 0.8333, 0.8333, 0.0672], ["C", 0.6667, 1.0, 0.0672], ["C", 0.8333, 0.3333, 0.0672], ["C", 0.0, 0.6667, 0.0672], ["C", 0.0, 0.1667, 0.0672], ["Si", 0.1667, 0.5, 0.1076], ["Si", 0.3333, 0.8333, 0.1076], ["Si", 0.1667, 1.0, 0.1076], ["Si", 0.3333, 0.3333, 0.1076], ["Si", 0.5, 0.6667, 0.1076], ["Si", 0.5, 0.1667, 0.1076], ["Si", 0.6667, 0.5, 0.1076], ["Si", 0.8333, 0.8333, 0.1076], ["Si", 0.6667, 1.0, 0.1076], ["Si", 0.8333, 0.3333, 0.1076], ["Si", 0.0, 0.6667, 0.1076], ["Si", 0.0, 0.1667, 0.1076], ["C", 0.1667, 0.6667, 0.1211], ["C", 0.3333, 0.0, 0.1211], ["C", 0.1667, 0.1667, 0.1211], ["C", 0.3333, 0.5, 0.1211], ["C", 0.5, 0.8333, 0.1211], ["C", 0.5, 0.3333, 0.1211], ["C", 0.6667, 0.6667, 0.1211], ["C", 0.8333, 0.0, 0.1211], ["C", 0.6667, 0.1667, 0.1211], ["C", 0.8333, 0.5, 0.1211], ["C", 0.0, 0.8333, 0.1211], ["C", 0.0, 0.3333, 0.1211], ["Si", 0.1667, 0.6667, 0.1615], ["Si", 0.3333, 0.0, 0.1615], ["Si", 0.1667, 0.1667, 0.1615], ["Si", 0.3333, 0.5, 0.1615], ["Si", 0.5, 0.8333, 0.1615], ["Si", 0.5, 0.3333, 0.1615], ["Si", 0.6667, 0.6667, 0.1615], ["Si", 0.8333, 0.0, 0.1615], ["Si", 0.6667, 0.1667, 0.1615], ["Si", 0.8333, 0.5, 0.1615], ["Si", 0.0, 0.8333, 0.1615], ["Si", 0.0, 0.3333, 0.1615], ["C", 1.0, 0.5, 0.1748], ["C", 0.1667, 0.8333, 0.1748], ["C", 0.0, 0.0, 0.1748], ["C", 0.1667, 0.3333, 0.1748], ["C", 0.3333, 0.6667, 0.1748], ["C", 0.3333, 0.1667, 0.1748], ["C", 0.5, 0.5, 0.1748], ["C", 0.6667, 0.8333, 0.1748], ["C", 0.5, 1.0, 0.1748], ["C", 0.6667, 0.3333, 0.1748], ["C", 0.8333, 0.6667, 0.1748], ["C", 0.8333, 0.1667, 0.1748], ["Si", 1.0, 0.5, 0.2153], ["Si", 0.1667, 0.8333, 0.2153], ["Si", 0.0, 0.0, 0.2153], ["Si", 0.1667, 0.3333, 0.2153], ["Si", 0.3333, 0.6667, 0.2153], ["Si", 0.3333, 0.1667, 0.2153], ["Si", 0.5, 0.5, 0.2153], ["Si", 0.6667, 0.8333, 0.2153], ["Si", 0.5, 1.0, 0.2153], ["Si", 0.6667, 0.3333, 0.2153], ["Si", 0.8333, 0.6667, 0.2153], ["Si", 0.8333, 0.1667, 0.2153], ["C", 0.1667, 0.6667, 0.2287], ["C", 0.3333, 0.0, 0.2287], ["C", 0.1667, 0.1667, 0.2287], ["C", 0.3333, 0.5, 0.2287], ["C", 0.5, 0.8333, 0.2287], ["C", 0.5, 0.3333, 0.2287], ["C", 0.6667, 0.6667, 0.2287], ["C", 0.8333, 0.0, 0.2287], ["C", 0.6667, 0.1667, 0.2287], ["C", 0.8333, 0.5, 0.2287], ["C", 0.0, 0.8333, 0.2287], ["C", 0.0, 0.3333, 0.2287], ["H", 0.1667, 0.6667, 0.2516], ["H", 0.3333, 0.0, 0.2516], ["H", 0.1667, 0.1667, 0.2516], ["H", 0.3333, 0.5, 0.2516], ["H", 0.5, 0.8333, 0.2516], ["H", 0.5, 0.3333, 0.2516], ["H", 0.6667, 0.6667, 0.2516], ["H", 0.8333, 0.0, 0.2516], ["H", 0.6667, 0.1667, 0.2516], ["H", 0.8333, 0.5, 0.2516], ["H", 0.0, 0.8333, 0.2516], ["H", 0.0, 0.3333, 0.2516], ["O", 0.9229, 0.3788, 0.6836], ["Si", 0.2087, 0.7083, 0.7305], ["O", 0.1726, 0.5342, 0.8292], ["O", 0.4491, 0.0469, 0.9122], ["O", 0.8248, 0.1194, 0.7057], ["O", 0.1393, 0.9575, 0.9191], ["O", 0.6922, 0.0185, 0.7886], ["Si", 0.0386, 0.5597, 0.8329], ["Sm", 0.9633, 0.6213, 0.9292], ["O", 0.4537, 0.8053, 0.9194], ["Si", 0.373, 0.1976, 0.849], ["O", 0.5149, 0.5087, 0.9661], ["Si", 0.7921, 0.9897, 0.9396], ["O", 0.0895, 0.2247, 0.6856], ["Sm", 0.219, 0.1187, 0.6614], ["O", 0.6801, 0.2189, 0.8192], ["Sm", 0.9811, 0.9757, 0.8863], ["O", 0.8525, 0.1423, 0.9651], ["Si", 0.1945, 0.4279, 0.7501], ["Si", 0.7104, 0.3309, 0.7497], ["Si", 0.6099, 0.1191, 0.8471], ["O", 0.8029, 0.5043, 0.7452], ["O", 0.0049, 0.5218, 0.6214], ["Si", 0.7265, 0.6852, 0.8995], ["O", 0.9286, 0.6527, 0.6676], ["Si", 1.0, 0.1958, 0.8388], ["O", 0.3365, 0.7031, 0.6159], ["O", 0.2863, 0.9566, 0.6838], ["O", 0.0204, 0.9046, 0.6839], ["O", 0.93, 0.2395, 0.8123], ["O", 0.2546, 0.5086, 0.916], ["O", 0.6598, 0.3638, 0.9641], ["Si", 0.7783, 0.1897, 0.7964], ["O", 0.6758, 0.5397, 0.9199], ["O", 0.3327, 0.2058, 0.7095], ["O", 0.0911, 0.7334, 0.8422], ["Si", 0.4656, 0.7604, 0.6385], ["O", 0.172, 0.2872, 0.8313], ["Si", 0.2533, 0.4478, 0.8176], ["O", 0.8109, 0.644, 0.9661], ["O", 0.3337, 0.1638, 0.6213], ["O", 0.1642, 0.5641, 0.7475], ["O", 0.4605, 0.8677, 0.6614], ["O", 0.4118, 0.5319, 0.8318], ["O", 0.7549, 0.8348, 0.914], ["O", 0.6551, 0.6283, 0.6658], ["O", 0.9475, 0.0874, 0.9221], ["O", 0.6258, 0.8178, 0.6224], ["Sm", 0.2729, 0.9125, 0.8861], ["Si", 0.6531, 0.5063, 0.9536], ["Si", 0.7237, 0.6883, 0.8009], ["O", 0.1765, 0.8598, 0.7932], ["O", 0.5669, 0.4789, 0.7211], ["O", 0.4491, 0.0938, 0.8528], ["Sm", 0.1249, 0.4328, 0.6606], ["O", 0.1636, 0.3384, 0.6222], ["Si", 0.5211, 0.9738, 0.9305], ["O", 0.3985, 0.388, 0.6742], ["O", 0.6699, 0.3147, 0.62], ["O", 0.6816, 0.2546, 0.7188], ["O", 0.806, 0.2839, 0.7685], ["O", 0.4437, 0.056, 0.7875], ["O", 0.7107, 0.2018, 0.8738], ["O", 0.1876, 0.7112, 0.9156], ["O", 0.8127, 0.1709, 0.6208], ["Si", 0.5863, 0.8879, 0.8097], ["O", 0.3056, 0.8521, 0.7498], ["O", 0.7019, 0.863, 0.9647], ["Si", 0.3031, 0.6627, 0.9289], ["O", 0.1431, 0.8202, 0.6202], ["O", 0.5876, 0.958, 0.841], ["O", 0.8901, 0.7248, 0.8903], ["O", 0.001, 0.9997, 0.6222], ["Si", 0.42, 0.1961, 0.7839], ["O", 0.9099, 0.4545, 0.8531], ["Sm", 0.0472, 0.3268, 0.934], ["O", 0.4984, 0.4846, 0.6206], ["Sm", 0.1844, 0.0068, 0.7322], ["O", 0.9008, 0.7819, 0.8053], ["O", 0.8704, 0.676, 0.6201], ["O", 0.9328, 0.0287, 0.8435], ["Sm", 0.8345, 0.8302, 0.6512], ["O", 0.4723, 0.3579, 0.863], ["O", 0.2791, 0.158, 0.7666], ["Si", 0.3052, 0.8222, 0.6763], ["O", 0.1829, 0.3251, 0.9673], ["O", 0.6891, 0.0402, 0.9235], ["O", 0.0749, 0.7346, 0.7203], ["O", 0.4158, 0.8077, 0.7983], ["O", 0.1497, 0.8374, 0.966], ["O", 0.0179, 0.9874, 0.967], ["Si", 0.8757, 0.3317, 0.8771], ["O", 0.0467, 0.2902, 0.7401], ["Si", 0.4031, 0.3774, 0.71], ["Si", 0.3366, 0.8878, 0.7837], ["O", 0.6481, 0.7796, 0.8107], ["O", 0.4082, 0.6097, 0.6563], ["O", 0.9079, 0.4068, 0.9077], ["O", 0.9955, 0.4888, 0.9643], ["O", 0.529, 0.0287, 0.6185], ["O", 0.6586, 0.55, 0.8224], ["O", 0.3077, 0.7258, 0.7037], ["O", 0.8222, 0.7117, 0.7155], ["Si", 0.9905, 0.1629, 0.7152], ["O", 0.2517, 0.4399, 0.7829], ["O", 0.9824, 0.2667, 0.8694], ["O", 0.9788, 0.5808, 0.8019], ["O", 0.1674, 0.6849, 0.6597], ["O", 0.2227, 0.0876, 0.8645], ["O", 0.6654, 0.1659, 0.667], ["Si", 0.7151, 0.5871, 0.7376], ["O", 0.568, 0.3072, 0.7671], ["O", 0.3158, 0.4455, 0.7266], ["O", 0.303, 0.1284, 0.9652], ["O", 0.3978, 0.2413, 0.8155], ["O", 0.9976, 0.0334, 0.7303], ["O", 0.6148, 0.6359, 0.8728], ["Si", 0.0306, 0.7497, 0.8099], ["Si", 0.027, 0.6712, 0.638], ["Si", 0.5385, 0.5162, 0.8478], ["O", 0.3143, 0.663, 0.9641], ["Si", 0.7793, 0.2361, 0.6938], ["O", 0.6898, 0.6517, 0.7671], ["Si", 0.5008, 0.5251, 0.6536], ["Si", 0.6676, 0.1715, 0.633], ["O", 0.494, 0.9877, 0.9642], ["Si", 0.9631, 0.7429, 0.6971], ["Si", 0.159, 0.9875, 0.9528]]}, "definitions": "The barrier for holes is the channel's valence edge less the insulator's, and that for electrons is the insulator's conduction edge less the channel's. By our own rule, the glass's valence edge passes over one filled level for every 20 anions, which in oxides usually puts it 0.2 to 0.7 eV under the highest, and with nitrogen can put it further. Its conduction edge passes over up to as many empty levels that are spread over fewer than ten atoms.", "run_times": ["r²SCAN and HSE06 on the channel's crystal in our DFT code (8 atoms): 8 s on 16 vCPUs (Intel Xeon).", "melt, quench and vibrations of the glass with PET-MAD, 6 runs (116 atoms): 2,537 to 2,732 s each on 4 vCPUs (AMD EPYC).", "r²SCAN relaxation of the glass in our DFT code, 6 runs (116 atoms): 136 to 487 s each on 16 vCPUs (AMD EPYC, Intel Xeon).", "levels of the glass in our DFT code, once with HSE06 and twice with dielectric-dependent PBE0, 6 runs (116 atoms): 236 to 790 s each on 16 vCPUs (AMD EPYC, Intel Xeon).", "melt and quench of the insulator on the channel with PET-MAD, 10 runs (296 atoms): 778 to 2,028 s each on 16 vCPUs (AMD EPYC, Intel Xeon).", "r²SCAN relaxation of the stack in our DFT code, 10 runs (392 atoms): 199 to 335 s each on 16 vCPUs (AMD EPYC, Intel Xeon)."]}